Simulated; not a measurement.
{"formula": "MgCu2", "space_group": "Fd-3m", "property": "relaxed structure and ground state", "method": {"name": "rVV10", "program": "VASP 6.6.1", "in_general": "The crystal is relaxed with density functional theory in VASP, a plane-wave PAW code, using rVV10, a nonlocal van der Waals functional, with spin. DFT starts from a learned potential's guess (PET-MAD or PET-OMat) where that lies near the starting structure, and from the starting structure too where the guess goes far. A few collinear magnetic orders are tried wherever a moment survives, and the relaxation keeps the starting symmetry unless such an order lowers it. All this is at 0 K, for perfectly ordered crystals, without zero-point energy, spin–orbit coupling or a Hubbard U. VASP gives the energies, forces and stresses, and our own optimiser moves the atoms and the cell, with the stress corrected for the finite cutoff."}, "structure": {"origin_choice": 2, "cell": {"a": 7.073}, "sites": [["Mg", "8a", 0.125, 0.125, 0.125], ["Cu", "16d", 0.5, 0.5, 0.5]], "relaxed_in": "rVV10", "starting_structure": "a measured one from the Crystallography Open Database", "before_relaxation": {"space_group": "Fd-3m", "origin_choice": 2, "cell": {"a": 7.021}, "sites": [["Mg", "8a", 0.125, 0.125, 0.125], ["Cu", "16d", 0.5, 0.5, 0.5]]}}, "values": {"volume_Å3_per_atom": 14.74, "density_g_per_cm3": 5.68, "formation_energy_eV_per_atom": -0.141, "band_gap_eV": 0.0, "magnetic_order": "none"}, "measured": ["Measured at an unlisted temperature: a = 7.021 Å (Zeitschrift für Metallkunde 43, 396, 1952; COD 1524810). The relaxed volume is 2.2% larger."], "notes_on_the_results": {"notes": ["Relaxed MgCu₂: space group Fd-3m, 6 atoms in the primitive cell, 14.74 Å³ per atom, 5.68 g/cm³", "Neighbours: Mg has 12 Cu at 2.93 Å and 4 Mg at 3.06 Å. Cu has 6 Cu at 2.50 Å and 6 Mg at 2.93 Å [icosahedron].", "Formation energy: −0.141 eV per atom, from hcp Mg (space group P6_3/mmc) and fcc Cu (space group Fm-3m).", "Magnetism: no moments. No lower state came from starting with parallel spins.", "Band gap (rVV10): none, so it is a metal. The density of states at the Fermi level, averaged over about 0.1 eV, is 0.39 per eV per atom."]}, "run_times": {"this_calculation": ["VASP, rVV10 single point, 4 runs (6 atoms): from 21 s (4×4×4 k-mesh, spin-polarised, light settings) to 50 s (7×7×7 k-mesh, spin-polarised, light settings) on 16 vCPUs, summing to 2.2 min.", "The learned potential PET-OMat, finite-difference Hessian to precondition DFT's relaxation (6 atoms): 10 s on 4 vCPUs (AMD EPYC).", "VASP, rVV10 relaxation (6 atoms, 6×6×6 k-mesh, 3 steps): 50 s on 16 vCPUs (Intel Xeon).", "VASP, rVV10 single point with band energies (6 atoms, 8×8×8 k-mesh, bands at 68 k-points): 47 s on 16 vCPUs (Intel Xeon).", "Together these used 62 vCPU-minutes."]}}